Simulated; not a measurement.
{"formula": "KLaAg2Sb2", "space_group": "P-3m1", "property": "spin–orbit splittings at the band edges", "method": {"name": "r²SCAN with spin–orbit coupling", "program": "dft", "known_error": "In our tests on 11 semiconductors with no atom heavier than tellurium, r²SCAN's split-off energies were typically 5% under the measured ones (in Carrier and Wei, arXiv:cond-mat/0403409), while its gaps are usually too narrow, and its spin splittings have had only one test against measurement (Sakano et al., arXiv:1205.3005)."}, "notes": ["The bands, and so the gap, were made self-consistent with spin–orbit coupling, with no atom moved.", "The remaining notes are on the crystal's structure and ground state.", "With spin–orbit coupling a gap in r²SCAN+rVV10 is usually too narrow, so it needn't be nearer the real one than the gap without."], "caution": "The crystal's structure or ground state is in some doubt; see the notes after the results.", "values": {"r²SCAN_gap_without_the_coupling_eV": 0.16, "r²SCAN_gap_with_the_coupling_eV": 0.0}, "structure": {"cell": {"a": 4.75, "c": 8.848}, "sites": [["K", "1a", 0, 0, 0], ["La", "1b", 0, 0, 0.5], ["Ag", "2d", "1/3", "2/3", 0.2704], ["Sb", "2d", "1/3", "2/3", 0.7178]], "relaxed_in": "r²SCAN+rVV10", "starting_structure": "a guess, made by putting other elements into another crystal's structure, and relaxing or resizing it with learned potentials"}, "ground_state": {"method": "r²SCAN+rVV10", "program": "dft", "energy_above_hull_meV_per_atom": 0, "magnetic_order": "none"}, "notes_on_the_results": {"notes": ["With the coupling any gap is under 0.05 eV in this functional, so there are no band edges to tell of.", "The remaining notes are on the crystal's structure and ground state.", "In r²SCAN+rVV10, a gap as narrow as this crystal's is often half the real one, or less.", "Spin–orbit coupling takes the ground state's density of states at the Fermi level from 0.00 to 0.02 per eV per atom."]}, "run_times": {"this_property": ["r²SCAN single point, 2 runs (6 atoms): 5 s (75 k-points) and 7 s (243 k-points) on 4 vCPUs (AMD EPYC).", "r²SCAN single point with band energies, 2 runs (6 atoms, 196 k-points): 10 s (bands at 35 k-points) and 16 s (bands at 111 k-points) on 4 vCPUs (AMD EPYC).", "r²SCAN+SOC single point with band energies (6 atoms, 108 k-points, with a search for the band edges over many further k-points): 5 s on 16 vCPUs (Intel Xeon).", "Together these used 3.9 vCPU-minutes."]}}